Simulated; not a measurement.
{"formula": "MgBe2N2", "space_group": "P-3m1", "property": "surface energy and band edges", "of": {"face": "(0 0 0 1)", "termination": "Be, with N at 0.48 Å beneath it as cut"}, "method": {"name": "r²SCAN on a slab, with HSE06 for the band edges that are marked so", "program": "dft", "known_error": "In our tests on ten faces, ionisation energies were on average 0.4 eV off in HSE06 and 0.8 in r²SCAN, and up to 1.1 and 1.7 too low (MgO), and seven faces' affinities 0.3 and 0.4 eV off on average, and up to 0.9 and 1.2; the surface energy is untested."}, "notes": ["The band edges are the crystal's own, and leave out the face's states in the gap.", "The cut breaks 26.7 Be–N (1.77 Å) bonds per nm², for the two new faces together.", "The slab is bare and stoichiometric. A learned potential (PET-OMat) chose its cut and starting positions, from which r²SCAN relaxed it, with its middle held. A reconstruction may have been missed.", "The remaining notes are on the crystal's structure and ground state.", "The gap in r²SCAN is typically 20 to 30% too narrow, by our tests."], "caution": "Some of these results are doubtful; see the notes after them.", "values": {"surface_energy_J_per_m2": 1.46, "ionisation_energy_eV": 4.56, "electron_affinity_eV": -0.22, "ionisation_energy_hse06_eV": 5.04, "electron_affinity_hse06_eV": -0.36, "gap_at_face_eV": 3.55, "empty_surface_states_below_conduction_bottom_eV": 1.24, "tensile_surface_stress_averaged_over_directions_N_per_m": 4.8, "outer_atoms_move_out_from_slab_middle_A": {"Be": -0.08}}, "structure": {"cell": {"a": 2.939, "c": 5.06}, "sites": [["Mg", "1a", 0, 0, 0], ["Be", "2d", "1/3", "2/3", 0.3721], ["N", "2d", "1/3", "2/3", 0.7226]], "relaxed_in": "r²SCAN", "starting_structure": "a measured one from the Crystallography Open Database", "slab": {"atoms": 20, "thickness_A": 20.2, "surface_cell": {"a": 2.94, "b": 2.94, "gamma": 120.0}}}, "ground_state": {"method": "r²SCAN", "program": "dft", "energy_above_hull_meV_per_atom": 0, "magnetic_order": "none"}, "notes_on_the_results": {"notes": ["The lowest of the face's empty states lies only 1.02 eV under the vacuum level, and so may reach well outside the face."]}, "run_times": {"this_property": ["The learned potential PET-OMat, first guess at the structure, which DFT may not use (5 atoms): 13 s on 4 vCPUs (Intel Xeon).", "The learned potential PET-OMat, screening and relaxations of candidate slabs, 3 runs (at most 128 atoms): from 25 s (1 face) to 2.1 min (12 faces) on 16 vCPUs, summing to 3.1 min.", "r²SCAN relaxation in a fixed cell, 3 runs (cell with vacuum): from 6 s (15 atoms, 36 k-points, 4 steps) to 35 s (30 atoms, 18 k-points, 4 steps) on 4 vCPUs, summing to 53 s.", "r²SCAN relaxation in a fixed cell, 5 runs (cell with vacuum): from 9 s (30 atoms, 18 k-points, 4 steps) to 19 s (90 atoms, 9 k-points, 5 steps) on 16 vCPUs (AMD EPYC), summing to 65 s.", "r²SCAN single point, 12 runs: from 3 s (5 atoms, 245 k-points) to 25 s (60 atoms, 6 k-points, cell with vacuum) on 4 vCPUs, summing to 2.0 min.", "r²SCAN single point, 4 runs (cell with vacuum): from 7 s (45 atoms, 21 k-points) to 15 s (90 atoms, 12 k-points) on 16 vCPUs (AMD EPYC), summing to 50 s.", "r²SCAN single point with band energies, 3 runs (cell with vacuum): from 15 s (45 atoms, 21 k-points, bands at 34 k-points) to 48 s (90 atoms, 12 k-points, bands at 29 k-points) on 16 vCPUs (AMD EPYC), summing to 92 s.", "r²SCAN single point with band energies, 2 runs: 4 s (5 atoms, 196 k-points, bands at 1 k-point) and 9 s (20 atoms, 49 k-points, bands at 26 k-points, cell with vacuum) on 4 vCPUs (AMD EPYC).", "HSE06 single point with band energies (5 atoms, 196 k-points, bands at 1 k-point): 9 s on 16 vCPUs (AMD EPYC).", "HSE06 single point, 4 runs (cell with vacuum): from 8 s (15 atoms, 25 k-points) to 37 s (60 atoms, 6 k-points) on 16 vCPUs (AMD EPYC), summing to 85 s.", "Together these used 2.4 vCPU-hours.", "These runs were for 4 cuts of its faces together."]}}